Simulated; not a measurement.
{"formula": "Ru(CO)6(BF4)2", "space_group": "I4/m", "property": "relaxed structure and formation energy", "method": {"name": "r²SCAN+rVV10", "program": "dft", "known_error": "On crystals of molecules or chains in our tests, it missed measured formation enthalpies by 0.07 eV per atom and volumes by 3% on average; but in 131 F-rich crystals, r²SCAN+rVV10, mostly without a U, made every volume smaller than the measured one, by 6% on average. Its competing phases and elements may have used any of our builds. Put on one zero, their energies agreed within 0.13 meV per atom in nine of ten, but about one magnetic run in fifty ended in another state."}, "notes": ["The hull is built from a list of measured and predicted phases of these elements, in the same method. Most of those were relaxed by a learned potential and then loosely by DFT, which in a few left the potential's cell as it was.", "In our tests the cohesive energies of 22 transition metals missed by 0.4 eV per atom on average, and a compound carries its elements' errors in proportion.", "The cohesive energy is relative to free atoms, and not to free molecules.", "A label such as C1 counts that element's sites, in the structure's order.", "Our list of phases has no other structure of this formula, so none was compared.", "In a crystal of molecules, the gap in r²SCAN+rVV10 was typically 35 to 45% narrower than by G₀W₀ in our tests."], "structure": {"cell": {"a": 7.291, "c": 10.818}, "sites": [["Ru", "2a", 0, 0, 0], ["B", "4d", 0, 0.5, 0.25], ["C", "4e", 0, 0, 0.1855], ["C", "8h", 0.1502, 0.2299, 0], ["O", "4e", 0, 0, 0.2892], ["O", "8h", 0.2354, 0.358, 0], ["F", "16i", 0.0851, 0.6322, 0.1755]], "relaxed_in": "r²SCAN+rVV10", "before_relaxation": {"source": "a calculated one from the Materials Cloud three-dimensional crystals database, as copied in the data set Massive Atomic Diversity", "space_group": "I4/m", "cell": {"a": 7.711, "c": 11.026}, "sites": [["Ru", "2a", 0, 0, 0], ["B", "4d", 0, 0.5, 0.25], ["C", "4e", 0, 0, 0.1804], ["C", "8h", 0.1608, 0.2015, 0], ["O", "4e", 0, 0, 0.283], ["O", "8h", 0.2535, 0.3153, 0], ["F", "16i", 0.0399, 0.644, 0.1761]]}}, "values": {"formation_energy_eV_per_atom": -1.764, "energy_above_hull_meV_per_atom": 47, "cohesive_energy_eV_per_atom": 5.67, "band_gap_eV": 5.75, "gap_is_direct": false, "least_direct_gap_eV": 5.77, "density_g_per_cm3": 2.56, "volume_Å3_per_atom": 12.5, "magnetic_order": "none", "dimensions_of_bonding": 0, "is_polar": false, "nearest_neighbours_Å": {"C–O": 1.12, "B–F": 1.4, "Ru–C": 2.0}, "neighbours": {"Ru": "6 C (4 at 2.00 and 2 at 2.01 Å) [RuC₆ octahedron]", "B": "4 F at 1.40 Å", "C1 and C2": "1 O at 1.12 Å and 1 Ru at 2.00 to 2.01 Å (O–C–Ru 180°)", "O1 and O2": "1 C at 1.12 Å", "F": "1 B at 1.40 Å"}, "lowest_mixture_of_other_formulas": [{"formula": "CO2", "space_group": "Pa-3", "share_of_atoms": 0.391, "formation_energy_eV_per_atom": -1.384, "structure_is_from": "the Materials Project"}, {"formula": "BF3", "space_group": "P2_1/c", "share_of_atoms": 0.348, "formation_energy_eV_per_atom": -3.015, "structure_is_from": "the Materials Project"}, {"formula": "CF4", "space_group": "C2/c", "share_of_atoms": 0.109, "formation_energy_eV_per_atom": -2.036, "structure_is_from": "the Materials Project"}, {"formula": "C", "share_of_atoms": 0.109}, {"formula": "Ru", "share_of_atoms": 0.043}], "energy_above_that_mixture_meV_per_atom": 47}, "notes_on_the_results": {"notes": ["DFT reaches this structure both by itself and after a learned potential has taken the relaxation's first steps. No distortion of lower symmetry was looked for, except any that an order of spins or orbitals brings, so the crystal may be unstable against one.", "The strongest bonds, judged by their lengths, form separate RuC₆O₆ and BF₄ groups, and the shortest contact between those is C–F at 2.69 Å.", "The formation energy is relative to hcp Ru, α-rhombohedral B, graphite, O₂ molecules and F₂ molecules.", "No moments survive from a start with parallel spins.", "The band gap is indirect, from the zone-boundary point k = (0.5, 0.5, 0) to the zone-boundary point k = (0.5, 0, 0.5). The least direct gap lies at the zone-boundary point k = (0.5, 0, 0.5). Here k is in the reciprocal axes of the conventional cell."]}, "run_times": {"relaxation_and_ground_state": ["The learned potential PET-MAD, first guess at the structure, which DFT may not use (23 atoms): 18 s on 4 vCPUs (AMD EPYC).", "r²SCAN+rVV10 single point, 2 runs (23 atoms, 3×3×3 k-mesh, spin-polarised): 9 to 11 s each on 4 vCPUs (AMD EPYC).", "r²SCAN+rVV10 relaxation, 4 runs (23 atoms): from 6 s (5×5×5 k-mesh, 2 steps) to 12 s (3×3×3 k-mesh, 6 steps) on 16 vCPUs, summing to 36 s.", "r²SCAN+rVV10 single point with band energies, 3 runs (23 atoms, 4×4×4 k-mesh): from 5 s (bands at 17 k-points) to 8 s (bands at 45 k-points) on 16 vCPUs (AMD EPYC), summing to 20 s.", "Together these used 17 vCPU-minutes."]}}